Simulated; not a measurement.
{"formula": "FeRh4CuAl2", "space_group": "P4/mmm", "property": "orbital make-up of the electronic states", "method": {"name": "r²SCAN, with Löwdin's projections of the states", "program": "our DFT code", "known_error": "In our tests on 61 crystals, our DFT code and VASP agreed within 0.05 eV on a centre and 1 point on a share nine times in ten, but another choice of orbitals often changes a share by 10 to 60% of itself, and typically moves a centre by 0.1 eV, or by 0.3 for an early metal's d and 0.7 for a metal's p."}, "notes": ["Our DFT code projects the states on free atoms' orbitals, made orthogonal by Löwdin's method, and our own script averages over energy, so counts and shares are approximate.", "A shell's centre is the mean energy of the middle 80% of its filled states, over all its element's atoms, and its marks are the means around their 10% and 90% points. Its count includes its share of the bonds, so a formally empty shell has one too.", "Energies are from the Fermi level, and states are counted down to −12 eV, or −17 for Al 3p. A shell may have gaps between its marks, so its centre is a mean and needn't be a level. Weight in a distant band can pull a mark far out, and the centre too.", "Densities of states are of both spins, and are converged to about 5%, except beside narrow peaks and in dips. Those at the Fermi level are averaged over about 0.1 eV, so beside a steep edge they take in its tail.", "The rest of the states lies in shells that aren't named, such as most elements' outer s, or in no orbital, as between the atoms. Most metals' empty p shells aren't projected on, so their neighbours' counts and shares take in part of that weight.", "The remaining notes are on the crystal's structure and ground state.", "r²SCAN puts the magnetic metals Cr, Fe and Co too low in energy beside many of their compounds, so one that has been made can seem unstable, most of all where that element is among its competing phases.", "r²SCAN can give a metal moments that are too large, or that the real one lacks, and can choose the wrong order."], "values": {"filled_shells": {"Fe 3d": {"electrons_per_atom": 6.3, "centre_eV": -3.91, "lower_mark_eV": -5.5, "upper_mark_eV": -1.5}, "Rh 4d": {"electrons_per_atom": 8.5, "centre_eV": -2.68, "lower_mark_eV": -5.0, "upper_mark_eV": -0.8}, "Cu 3d": {"electrons_per_atom": 9.7, "centre_eV": -2.39, "lower_mark_eV": -4.1, "upper_mark_eV": -0.8}, "Al 3p": {"electrons_per_atom": 2.2, "centre_eV": -3.81, "lower_mark_eV": -6.2, "upper_mark_eV": -1.1}}, "states_at_the_fermi_level_per_eV_per_atom": 0.39, "mean_states_per_eV_per_atom_in_ranges_from_the_fermi_level": {"−1.5 to 0 eV": 1.04, "−0.3 to 0 eV": 0.6, "0 to 0.3 eV": 0.3, "0 to 1.5 eV": 0.52}, "shares_at_the_fermi_level_percent": {"Rh 4d": 62, "Cu 3d": 11, "Fe 3d": 10, "Al 3p": 8, "the rest": 9}, "states_at_the_fermi_level_per_eV_per_atom_of_its_element": {"Fe 3d": 0.31, "Rh 4d": 0.48, "Cu 3d": 0.36, "Al 3p": 0.12}}, "structure": {"cell": {"a": 4.199, "c": 5.949}, "sites": [["Fe", "1a", 0, 0, 0], ["Rh", "4i", 0, 0.5, 0.2486], ["Cu", "1d", 0.5, 0.5, 0.5], ["Al", "1b", 0, 0, 0.5], ["Al", "1c", 0.5, 0.5, 0]], "relaxed_in": "r²SCAN", "starting_structure": "a calculated one from the Open Quantum Materials Database"}, "ground_state": {"method": "r²SCAN", "program": "our DFT code", "energy_above_hull_meV_per_atom": 8, "magnetic_order": "ferromagnetic"}, "notes_on_the_results": {"notes": ["Within 1.5 eV of the Fermi level the density of states, per eV and atom and averaged over about 0.1 eV, is highest (1.81) at the lower end of that range. Within 1.5 eV of the Fermi level it is lowest (0.17) at +0.55 eV."]}, "run_times": {"this_property": ["Our DFT code, r²SCAN single point with density of states (8 atoms, 486 k-points, 2,816-point k-mesh for the density of states, spin-polarised): 30 s on 16 vCPUs (AMD EPYC)."]}}